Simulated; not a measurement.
{"formula": "VWN", "space_group": "P4/nmm", "property": "optical response and colour of a metal", "method": {"name": "r²SCAN", "program": "dft", "known_error": "In our tests on 21 metals, its reflectance near 633 nm missed the measured one by 4 percentage points in the median, but by 19 to 28 in copper, TiN and AuAl₂, and in an earlier test by 38 in VN."}, "notes": ["The spectrum is that of independent particles, without local fields or spin–orbit coupling. The free electrons' damping isn't calculated, but taken as 0.1 eV. The transitions between bands are smeared by 0.1 eV, and their lifetimes, which would smooth peaks and dips, are left out.", "A reflectance is a flat surface's at normal incidence, and the colour is that of its mirror reflection in daylight. They and ε are means over polarisations. The film is free-standing and has that mean ε, and the sunlight is AM1.5G. The sphere is far smaller than the wavelength, and a value for a range is a mean over photon energy. The dip is the lowest clear local minimum from 390 to 750 nm, and its place is only rough.", "The lowest plasmon is taken as the first energy at which ε₁ rises through zero with an ε₂ under 2, or under 5 if that zero is sharp. The strongest peak of energy loss can lie far higher. Over 8 eV ε₁ often grazes zero, so the plasmon can be many eV wide, and another zero could have counted. Its energy hasn't been tested against measurement."], "structure": {"origin_choice": 2, "cell": {"a": 2.899, "c": 7.923}, "sites": [["V", "2c", 0.25, 0.25, 0.1472], ["W", "2c", 0.25, 0.25, 0.6193], ["N", "2c", 0.25, 0.25, 0.8789]], "relaxed_in": "r²SCAN", "starting_structure": "a calculated one from the Alexandria database"}, "values": {"unscreened_plasma_energy_of_free_electrons_eV": 3.53, "least_unscreened_plasma_energy_over_polarisations_eV": 2.39, "polarisation_of_plasmon_and_onset": "across c", "lowest_plasmon_eV": 12.49, "interband_onset_eV": null, "reflectance_percent": {"450 nm": 55, "550 nm": 53, "633 nm": 52, "650 nm": 51}, "permittivity_at_633_nm": {"ε1": 12, "ε2": 24}, "dip_in_reflectance": {"wavelength_nm": 690, "reflectance_percent": 49}, "interband_ε2": {"0.5 eV": 80, "0.75 eV": 64, "1 eV": 39, "1.25 eV": 24, "1.5 eV": 20, "2 eV": 25, "3 eV": 21, "5 eV": 16}, "colour_CIELAB": {"L*": 78, "a*": -1, "b*": -2, "C*": 2}, "sunlight_absorbed_by_an_opaque_piece_percent": 42, "daylight_through_a_10_nm_film_percent": 17, "width_of_hyperbolic_range_eV": 0.0, "absorption_of_a_small_sphere_in_water_um2_per_um3": {"400 to 700 nm": 10, "700 to 1350 nm": 5.0}, "mean_interband_ε2_from_800_to_2500_nm": 43}, "ground_state": {"method": "r²SCAN", "program": "dft", "energy_above_hull_meV_per_atom": 192, "magnetic_order": "none"}, "notes_on_the_results": {"notes": ["The free electrons' plasma energy is 3.53 eV (4.0 across c and 2.4 along c). The plasmon is given for light polarised across c, where the crystal conducts best. That polarisation's ε₁ first rises through zero at 1.60 eV, but with an ε₂ of 19 that is too damped to count as a plasmon. The lowest zero that is sharp, or has little loss, is the plasmon at 12.49 eV.", "Up to 8 eV, the mean ε₂ of the transitions between bands has local peaks of 27 at 2.5 eV and 16 at 4.9 eV. For light polarised across c, the ε₂ of the transitions between bands is already over 1 at 0.3 eV, the lowest energy that is looked at, so no onset is given. A clear window, in which it stays under 1 just above the plasmon, is looked for only where the plasmon lies under 5 eV.", "At 633 nm, depending on the polarisation, it reflects 49% across c and 56% along c, a contrast of 7 points.", "Between 0.5 and 5 eV, a small sphere of it in water absorbs with its most prominent peak at 3.80 eV, where its cross-section for each volume is 34 μm² per μm³ and ε is −1.9 + 9.2i for the polarisation that absorbs most. The sphere's plasmon needs ε₁ near −3.5 and a small ε₂.", "From 0.3 eV, the lowest energy that is looked at, to 1.60 eV, ε₁ is negative for one polarisation and positive for another, and that is the widest of several such stretches. But to count as hyperbolic it has to be larger in size than ε₂ in both, and no such range is 0.05 eV wide. Within that stretch it comes nearest at 1.20 eV, where ε is −13 + 28i across c and 11 + 24i along c."]}, "run_times": {"this_property": ["r²SCAN single point with independent-particle optics (6 atoms, 864 k-points, 432-point k-mesh for the optics, 76 bands, k·p interpolation between the k-points): 55 s on 4 vCPUs (Intel Xeon)."]}}